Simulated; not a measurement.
{"formula": "MnPaSe3", "space_group": "Cmcm", "property": "electric field gradients and quadrupole couplings", "method": {"name": "r²SCAN", "program": "dft", "known_error": "In our tests on 74 crystals, none a known magnet or with a U, 83 quadrupole couplings lay typically 10% from the measured ones, but small ones can be far off, and in four salts with nearly degenerate d orbitals Fe's Mössbauer splittings were mostly 1.6 to 3 times too large."}, "notes": ["The gradients are for atoms at rest. Vzz is the tensor's principal value of largest size. A coupling is the size of eQVzz/h, for the isotope's tabulated quadrupole moment Q (Stone, IAEA, INDC(NDS)-0833, 2021). A site's number counts its element's sites in the structure's order.", "Spin–orbit coupling is left out, which can move the gradients at and beside Pa. In our tests it moved some heavy elements' by next to nothing, and Bi's in Bi₂Se₃ by over half.", "The remaining notes are on the crystal's structure and ground state.", "Few compounds of Pa have been made, so a missing competing phase is likelier than usual.", "A partly filled 5f shell has several states in r²SCAN, and a calculation can end in one that is up to 0.1 eV per atom above the lowest, with another gap and another ranking of the magnetic orders.", "r²SCAN puts the filled 5f levels of protactinium too high and the empty ones too low, so the real gap may be much wider than r²SCAN's.", "The ground state's two gaps alone don't show whether spin–orbit coupling has inverted the bands.", "With spin–orbit coupling a gap in r²SCAN is usually too narrow, unless the bands are inverted, so it needn't be nearer the real one than the gap without.", "r²SCAN can choose the wrong magnetic order, or give one to a crystal that really has none."], "caution": "The crystal's structure or ground state is in some doubt; see the notes after the results.", "structure": {"cell": {"a": 3.906, "b": 12.758, "c": 9.297}, "sites": [["Mn", "4a", 0, 0, 0], ["Pa", "4c", 0, 0.2496, 0.25], ["Se", "4c", 0, 0.9156, 0.25], ["Se", "8f", 0, 0.3558, 0.5594]], "relaxed_in": "r²SCAN", "starting_structure": "a calculated one, made by putting other elements into a structure from the Materials Project or the Crystallography Open Database and relaxing it with the learned potential PET-OMat"}, "values": {"sites": {"Mn": {"Vzz_1e21_V_per_m2": -3.79, "asymmetry": 0.01, "Vzz_axis": "towards a neighbouring Se", "isotope": "55Mn", "quadrupole_coupling_size_MHz": 30.2, "highest_NQR_line_MHz": 9.06}, "Pa": {"Vzz_1e21_V_per_m2": null}, "Se1": {"Vzz_1e21_V_per_m2": -3.56, "asymmetry": 0.05}, "Se2": {"Vzz_1e21_V_per_m2": -3.75, "asymmetry": 0.72}}}, "ground_state": {"method": "r²SCAN", "program": "dft", "energy_above_hull_meV_per_atom": 0, "magnetic_order": "antiferromagnetic"}, "notes_on_the_results": {"notes": ["In 10²¹ V/m², Vzz comes out as −31.6 (asymmetry 0.17) at Pa. That isn't given as a value, since the f shell may be partly filled, and this calculation can't be relied on for which of its orbitals are filled.", "Among the atoms of Mn, Vzz lies along 2 different directions.", "By Löwdin's projections, Mn's d orbitals hold 5.37 electrons, and dxy + dx²−y² − (dxz + dyz)/2 − dz² is −0.03, with z along the axis of Vzz. These counts move charge from anions to cations, so they compare only between sites with like neighbours, and to about 0.03 electron. A positive imbalance makes Vzz more positive, but uneven p orbitals, which aren't counted, often outweigh it.", "The gradients are those of the magnetic state, whose order, uneven filling of the orbitals or slight distortion can give a site a gradient or an asymmetry that the structure's symmetry forbids. Where it makes a site's atoms differ, the largest is given. Vzz runs from −3.75 to −3.18 at Se2. An NQR line leaves out the hyperfine field of that order, which would split it.", "The remaining notes are on the crystal's structure and ground state.", "The ground state's moments on protactinium are the spins alone, without the orbital moments that spin–orbit coupling brings. The real moments on protactinium, and their order, may be quite different, or they may vanish.", "In its magnetic order, a distortion shifts atoms by up to 0.01 Å, which is averaged out in the structure that is given."]}, "run_times": {"this_property": ["r²SCAN single point with electric field gradients (10 atoms, 160 k-points, spin-polarised): 30 s on 16 vCPUs (AMD EPYC).", "r²SCAN single point (10 atoms, 160 k-points, spin-polarised): 66 s on 16 vCPUs (Intel Xeon).", "Together these used 26 vCPU-minutes."]}}